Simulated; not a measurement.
{"formula": "Y3MgAgAu2Al2", "space_group": "Amm2", "property": "Bader charges", "method": {"name": "r²SCAN, with Bader's analysis of the density", "program": "our DFT code", "known_error": "In our tests on over 100 crystals, our DFT code's and VASP's mean charges of an element differed by 0.01 e in the median, and by about 0.3 e at most, in perchlorates, where our DFT code's match a calculation with all the electrons."}, "notes": ["A Bader charge is not an oxidation state: in a salt it's usually smaller, and in an alloy it also counts how the atoms share the space.", "Our own script averages the atoms' charges, and gives any maximum of the density on a bond between two like atoms of a non-metal or metalloid to those atoms.", "Electrons between the atoms, as in an electride, count as an atom's unless the density has a maximum there.", "The values leave out spin–orbit coupling."], "structure": {"cell": {"a": 4.015, "b": 12.808, "c": 7.545}, "sites": [["Y", "2a", 0, 0, 0], ["Y", "4d", 0, 0.2093, 0.3803], ["Mg", "2b", 0.5, 0, 0.3445], ["Ag", "2a", 0, 0, 0.5987], ["Au", "4e", 0.5, 0.1692, 0.0867], ["Al", "4e", 0.5, 0.1229, 0.7135]], "relaxed_in": "r²SCAN", "starting_structure": "a calculated one from the Open Quantum Materials Database"}, "values": {"mean_charges_e": {"Y": 1.69, "Mg": 1.39, "Ag": -2.45, "Au": -2.47, "Al": 0.46}, "mean_basin_volumes_Å3": {"Y": 16.1, "Mg": 7.8, "Ag": 33.6, "Au": 34.8, "Al": 17.3}}, "ground_state": {"method": "r²SCAN", "program": "our DFT code", "energy_above_hull_meV_per_atom": 13, "magnetic_order": "none"}, "run_times": {"this_property": ["Our DFT code, r²SCAN single point with Bader charges (9 atoms, 448 k-points): 40 s on 4 vCPUs (AMD EPYC)."]}}